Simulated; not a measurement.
{"formula": "Ni(VO)2(PO4)2", "space_group": "P2_1/c", "property": "electric field gradients and quadrupole couplings", "method": {"name": "r²SCAN+U (U = 2.4 eV on Ni and 1 eV on V)", "program": "our DFT code", "known_error": "In our tests on 74 crystals, none a known magnet or with a U, 83 quadrupole couplings lay typically 10% from the measured ones, but small ones can be far off, and in four salts with nearly degenerate d orbitals Fe's Mössbauer splittings were mostly 1.6 to 3 times too large."}, "notes": ["The gradients are for atoms at rest. Vzz is the tensor's principal value of largest size. A coupling is the size of eQVzz/h, for the isotope's tabulated quadrupole moment Q (Stone, IAEA, INDC(NDS)-0833, 2021). A site's number counts its element's sites in the structure's order.", "The gradient at Ni is less sure than the known error says. In our repeats of gradients over 0.3 × 10²¹ V/m² that passed our other checks, our DFT code's and VASP's sizes differed by over a quarter at 17 of 48 sites of Ni and 12 of 44 of Ir, against 4% of all others.", "The gradients are those of the magnetic state, whose order, uneven filling of the orbitals or slight distortion can give a site a gradient or an asymmetry that the structure's symmetry forbids. Where it makes a site's atoms differ, the largest is given. An NQR line leaves out the hyperfine field of that order, which would split it.", "The remaining notes are on the crystal's structure and ground state.", "In our tests on oxides, the gap in r²SCAN with a U missed measured ones by 0.5 eV on average, and was about as often too wide as too narrow.", "r²SCAN+U can choose the wrong magnetic order, or give one to a crystal that really has none."], "caution": "Some of these results are doubtful; see the notes after them.", "values": {"sites": {"Ni": {"Vzz_1e21_V_per_m2": -1.35, "asymmetry": 0.23, "isotope": "61Ni", "quadrupole_coupling_size_MHz": 5.29, "highest_NQR_line_MHz": 2.67}, "V": {"Vzz_1e21_V_per_m2": 7.2, "asymmetry": 0.23, "Vzz_axis": "towards a neighbouring O", "isotope": "51V", "quadrupole_coupling_size_MHz": 9.06, "highest_NQR_line_MHz": 1.93}, "P": {"Vzz_1e21_V_per_m2": -1.46, "asymmetry": 0.76}, "O1": {"Vzz_1e21_V_per_m2": 9.67, "asymmetry": 0.7, "isotope": "17O", "quadrupole_coupling_size_MHz": 5.99, "highest_NQR_line_MHz": 1.66}, "O2": {"Vzz_1e21_V_per_m2": 9.74, "asymmetry": 0.72, "isotope": "17O", "quadrupole_coupling_size_MHz": 6.03, "highest_NQR_line_MHz": 1.67}, "O3": {"Vzz_1e21_V_per_m2": -1.99, "asymmetry": 0.8, "isotope": "17O", "quadrupole_coupling_size_MHz": 1.23, "highest_NQR_line_MHz": 0.337}, "O4": {"Vzz_1e21_V_per_m2": 10.3, "asymmetry": 0.32, "isotope": "17O", "quadrupole_coupling_size_MHz": 6.4, "highest_NQR_line_MHz": 1.88}, "O5": {"Vzz_1e21_V_per_m2": 9.74, "asymmetry": 0.11, "isotope": "17O", "quadrupole_coupling_size_MHz": 6.03, "highest_NQR_line_MHz": 1.81}}}, "structure": {"cell": {"a": 6.331, "b": 7.277, "c": 7.358, "beta": 89.92}, "sites": [["Ni", "2a", 0, 0, 0], ["V", "4e", 0.2568, 0.22, 0.3298], ["P", "4e", 0.2516, 0.6232, 0.127], ["O", "4e", 0.0585, 0.7469, 0.6211], ["O", "4e", 0.2224, 0.0042, 0.794], ["O", "4e", 0.2287, 0.1596, 0.1141], ["O", "4e", 0.2615, 0.5088, 0.9542], ["O", "4e", 0.4454, 0.7458, 0.1467]], "relaxed_in": "r²SCAN+U (U = 2.4 eV on Ni and 1 eV on V)", "starting_structure": "a calculated one from the Materials Project"}, "ground_state": {"method": "r²SCAN+U", "program": "our DFT code", "energy_above_hull_meV_per_atom": 0, "magnetic_order": "antiferromagnetic"}, "notes_on_the_results": {"notes": ["By Löwdin's projections, V's d orbitals hold 3.14 electrons, and dxy + dx²−y² − (dxz + dyz)/2 − dz² is +0.41, with z along the axis of Vzz. These counts move charge from anions to cations, so they compare only between sites with like neighbours, and to about 0.03 electron. A positive imbalance makes Vzz more positive, but uneven p orbitals, which aren't counted, often outweigh it.", "Where the asymmetry is near 1, Vzz's sign and axis say little.", "The remaining notes are on the crystal's structure and ground state.", "The electrons with a U may settle in several states, and this is the lowest that a search found in this cell."]}, "run_times": {"this_property": ["Our DFT code, r²SCAN+U single point with electric field gradients (60 atoms, 64 k-points, spin-polarised): 55 s on 16 vCPUs (AMD EPYC).", "Our DFT code, r²SCAN+U single point (60 atoms, 64 k-points, spin-polarised): 90 s on 16 vCPUs (AMD EPYC).", "Together these used 39 vCPU-minutes."]}}